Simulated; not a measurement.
{"formula": "KEu2Cd2Sb3", "space_group": "Pnma", "property": "Mössbauer parameters", "of": {"nucleus": "121Sb"}, "method": {"name": "r²SCAN+rVV10", "program": "dft", "known_error": "In our tests its isomer shifts missed 16 measured ones by 0.5 mm/s on average, and its quadrupole couplings missed 83 measured ones of various elements, three of them Sb's, by 10% in the median."}, "notes": ["The parameters are for atoms at rest. Velocities are for the γ ray of 37.13 keV. The coupling is eQVzz, for the ground level's tabulated quadrupole moment Q of −543 mb (Stone, IAEA, INDC(NDS)-0833, 2021). A site's number counts its element's sites in the structure's order.", "The hyperfine field rests on the calculated magnetic order, leaves out its orbital and dipolar parts, and isn't given as a value. At Sb in Pd₂MnSb it was 15% too large (Phys. Rev. C 13, OSTI 7362589).", "The isomer shift is against InSb, from the density at the nucleus by a straight line that is fitted to the measured shifts of 16 sites. In our tests that line put InSb itself at +0.47 mm/s, and not at zero. How well it ranks similar crystals hasn't been tested.", "Spin–orbit coupling is left out, which can move the gradients at and beside Eu and Sb. In our tests it moved some heavy elements' by next to nothing, and Bi's in Bi₂Se₃ by over half.", "The gradients are those of the magnetic state, whose order, uneven filling of the orbitals or slight distortion can give a site a gradient or an asymmetry that the structure's symmetry forbids.", "Where the asymmetry is near 1, the signs and Vzz's axis say little.", "The remaining notes are on the crystal's structure and ground state.", "r²SCAN can make the volume of a compound of divalent Eu 5% too small."], "caution": "Some of these results are doubtful; see the notes after them.", "structure": {"cell": {"a": 12.456, "b": 4.818, "c": 16.058}, "sites": [["K", "4c", 0.0905, 0.25, 0.0402], ["Eu", "4c", 0.1391, 0.25, 0.7761], ["Eu", "4c", 0.4005, 0.25, 0.9213], ["Cd", "4c", 0.1254, 0.25, 0.2767], ["Cd", "4c", 0.1984, 0.25, 0.5719], ["Sb", "4c", 0.2894, 0.25, 0.408], ["Sb", "4c", 0.3822, 0.25, 0.6867], ["Sb", "4c", 0.4192, 0.25, 0.1255]], "relaxed_in": "r²SCAN+rVV10", "starting_structure": "a calculated one from the Materials Project"}, "values": {"sites": {"Sb1": {"isomer_shift_mm_per_s": 0.99, "quadrupole_coupling_mm_per_s": 8.21, "Vzz_1e21_V_per_m2": 18.7, "asymmetry": 0.98, "contact_hyperfine_field_T": null}, "Sb2": {"isomer_shift_mm_per_s": 0.93, "quadrupole_coupling_mm_per_s": 7.67, "Vzz_1e21_V_per_m2": -17.5, "asymmetry": 0.0, "Vzz_axis": "at 77° to its shortest bond (to Cd)", "contact_hyperfine_field_T": null}, "Sb3": {"isomer_shift_mm_per_s": 0.95, "quadrupole_coupling_mm_per_s": 9.46, "Vzz_1e21_V_per_m2": -21.6, "asymmetry": 0.07, "Vzz_axis": "at 90° to its shortest bond (to Cd)", "contact_hyperfine_field_T": null}}, "mean_isomer_shift_mm_per_s": 0.96}, "ground_state": {"method": "r²SCAN+rVV10", "program": "dft", "energy_above_hull_meV_per_atom": 0, "magnetic_order": "ferromagnetic", "kind_of_order_is_decided_in_this_method": false}, "notes_on_the_results": {"notes": ["At Sb1 the asymmetry is so near 1 that the quadrupole coupling and Vzz have no sign.", "At Sb1 the calculation gives a contact hyperfine field of −11.9 T, counted as positive along the crystal's net spin moment.", "At Sb2 the calculation gives a contact hyperfine field of −6.2 T, counted as positive along the crystal's net spin moment.", "At Sb3 the calculation gives a contact hyperfine field of −8.5 T, counted as positive along the crystal's net spin moment.", "By Löwdin's projections, Sb1's valence shell holds 1.61 s and 4.22 p electrons, of which the p orbital along the axis of Vzz holds 1.33 electrons, and the two across it 1.44 each on average; Sb2's valence shell holds 1.67 s and 4.36 p electrons, of which the p orbital along the axis of Vzz holds 1.52 electrons, and the two across it 1.42 each on average; Sb3's valence shell holds 1.60 s and 4.16 p electrons, of which the p orbital along the axis of Vzz holds 1.46 electrons, and the two across it 1.35 each on average. These counts move charge from anions to cations, so they compare only between sites with like neighbours, and to about 0.03 electron. In our tests an imbalance of under 0.2 electron followed the gradient poorly. In a few test crystals an s electron was worth about −19 mm/s of shift, and a p electron +1.", "The remaining notes are on the crystal's structure and ground state.", "The magnetic order is undecided, since the lowest states are too close to rank with confidence.", "r²SCAN puts europium's filled 4f states too high, which often closes a gap, and then makes its magnetic order unreliable. In that functional the crystal's electrons nearly fill whole bands, so the real one may well be a semiconductor.", "Spin–orbit coupling takes the ground state's density of states at the Fermi level from 0.11 to 0.38 per eV per atom.", "r²SCAN+rVV10 can choose the wrong magnetic order in a metal."]}, "run_times": {"this_property": ["r²SCAN+rVV10 single point with electric field gradients, 2 runs (32 atoms, spin-polarised): 1.9 min (60 k-points) and 9.8 min (126 k-points) on 16 vCPUs.", "r²SCAN+rVV10 single point (32 atoms, 96 k-points, spin-polarised): 4.1 min on 16 vCPUs (AMD EPYC).", "Together these used 4.2 vCPU-hours."]}}